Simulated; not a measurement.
{"formula": "Nb2P", "space_group": "Pmma", "property": "electric field gradients and quadrupole couplings", "method": {"name": "r²SCAN", "program": "dft", "known_error": "In our tests on 74 crystals, 83 quadrupole couplings of various elements lay typically 10% from the measured ones, and within 25% four times in five, though small ones can be far off."}, "notes": ["The gradients are for atoms at rest. Vzz is the tensor's principal value of largest size. A coupling is the size of eQVzz/h, for the isotope's tabulated quadrupole moment Q (Stone, IAEA, INDC(NDS)-0833, 2021). A site's number counts its element's sites in the structure's order."], "caution": "Some of these results are doubtful; see the notes after them.", "values": {"sites": {"Nb1": {"Vzz_1e21_V_per_m2": 6.1, "asymmetry": 0.73, "Vzz_axis": "at 66° to its shortest bond (to P)", "isotope": "93Nb", "quadrupole_coupling_size_MHz": 47.2, "highest_NQR_line_MHz": 7.51}, "Nb2": {"Vzz_1e21_V_per_m2": 6.88, "asymmetry": 0.13, "Vzz_axis": "towards a neighbouring P", "isotope": "93Nb", "quadrupole_coupling_size_MHz": 53.2, "highest_NQR_line_MHz": 8.86}, "Nb3": {"Vzz_1e21_V_per_m2": -5.01, "asymmetry": 0.1, "Vzz_axis": "along b", "isotope": "93Nb", "quadrupole_coupling_size_MHz": 38.8, "highest_NQR_line_MHz": 6.46}, "Nb4": {"Vzz_1e21_V_per_m2": -5.56, "asymmetry": 0.75, "Vzz_axis": "along c", "isotope": "93Nb", "quadrupole_coupling_size_MHz": 43.0, "highest_NQR_line_MHz": 6.83}, "Nb5": {"Vzz_1e21_V_per_m2": 4.03, "asymmetry": 0.77, "Vzz_axis": "along a (towards a neighbouring P)", "isotope": "93Nb", "quadrupole_coupling_size_MHz": 31.2, "highest_NQR_line_MHz": 4.94}, "Nb6": {"Vzz_1e21_V_per_m2": 2.49, "asymmetry": 0.36, "Vzz_axis": "along c", "isotope": "93Nb", "quadrupole_coupling_size_MHz": 19.3, "highest_NQR_line_MHz": 3.18}, "Nb7": {"Vzz_1e21_V_per_m2": -2.45, "asymmetry": 0.14, "Vzz_axis": "at 86° to its shortest bond (to P)", "isotope": "93Nb", "quadrupole_coupling_size_MHz": 19.0, "highest_NQR_line_MHz": 3.15}, "Nb8": {"Vzz_1e21_V_per_m2": -3.33, "asymmetry": 0.01, "Vzz_axis": "at 64° to its shortest bond (to P)", "isotope": "93Nb", "quadrupole_coupling_size_MHz": 25.7, "highest_NQR_line_MHz": 4.29}, "Nb9": {"Vzz_1e21_V_per_m2": -5.9, "asymmetry": 0.69, "Vzz_axis": "towards a neighbouring P", "isotope": "93Nb", "quadrupole_coupling_size_MHz": 45.7, "highest_NQR_line_MHz": 7.3}, "Nb10": {"Vzz_1e21_V_per_m2": -2.17, "asymmetry": 0.53, "Vzz_axis": "along a", "isotope": "93Nb", "quadrupole_coupling_size_MHz": 16.8, "highest_NQR_line_MHz": 2.73}, "Nb11": {"Vzz_1e21_V_per_m2": -5.79, "asymmetry": 0.55, "Vzz_axis": "towards a neighbouring P", "isotope": "93Nb", "quadrupole_coupling_size_MHz": 44.8, "highest_NQR_line_MHz": 7.28}, "Nb12": {"Vzz_1e21_V_per_m2": -5.19, "asymmetry": 0.44, "Vzz_axis": "at 70° to its shortest bond (to P)", "isotope": "93Nb", "quadrupole_coupling_size_MHz": 40.1, "highest_NQR_line_MHz": 6.58}, "P1": {"Vzz_1e21_V_per_m2": -2.67, "asymmetry": 0.07}, "P2": {"Vzz_1e21_V_per_m2": 2.08, "asymmetry": 0.66}, "P3": {"Vzz_1e21_V_per_m2": -0.74, "asymmetry": 0.95}, "P4": {"Vzz_1e21_V_per_m2": -1.84, "asymmetry": 0.62}, "P5": {"Vzz_1e21_V_per_m2": 1.62, "asymmetry": 0.73}}}, "structure": {"cell": {"a": 18.019, "b": 3.452, "c": 13.863}, "sites": [["Nb", "2a", 0, 0, 0], ["Nb", "2d", 0, 0.5, 0.5], ["Nb", "2e", 0.25, 0, 0.1119], ["Nb", "2e", 0.25, 0, 0.6136], ["Nb", "2e", 0.25, 0, 0.8808], ["Nb", "2f", 0.25, 0.5, 0.4391], ["Nb", "4i", 0.062, 0, 0.6566], ["Nb", "4i", 0.1208, 0, 0.4305], ["Nb", "4j", 0.0007, 0.5, 0.8387], ["Nb", "4j", 0.1428, 0.5, 0.9959], ["Nb", "4j", 0.1625, 0.5, 0.238], ["Nb", "4j", 0.1649, 0.5, 0.7593], ["P", "2e", 0.25, 0, 0.3098], ["P", "4i", 0.1034, 0, 0.8632], ["P", "4i", 0.1046, 0, 0.127], ["P", "4j", 0.0455, 0.5, 0.3292], ["P", "4j", 0.1438, 0.5, 0.5683]], "relaxed_in": "r²SCAN", "starting_structure": "a calculated one from the Materials Project"}, "ground_state": {"method": "r²SCAN", "program": "dft", "energy_above_hull_meV_per_atom": 0, "magnetic_order": "none"}, "notes_on_the_results": {"notes": ["By Löwdin's projections, Nb1's d orbitals hold 4.35 electrons, and dxy + dx²−y² − (dxz + dyz)/2 − dz² is +0.13, with z along the axis of Vzz; Nb2's d orbitals hold 4.37 electrons, and dxy + dx²−y² − (dxz + dyz)/2 − dz² is +0.05, with z along the axis of Vzz; Nb9's d orbitals hold 4.47 electrons, and dxy + dx²−y² − (dxz + dyz)/2 − dz² is −0.18, with z along the axis of Vzz. These counts move charge from anions to cations, so they compare only between sites with like neighbours, and to about 0.03 electron. A positive imbalance makes Vzz more positive, but uneven p orbitals, which aren't counted, often outweigh it.", "At P1, P2, P3, P4 and P5, a coarser mesh of k-points may change the gradient by up to a quarter, or by 0.04 × 10²¹ V/m² where it is small.", "Where the asymmetry is near 1, Vzz's sign and axis say little.", "The remaining notes are on the crystal's structure and ground state.", "Learned potentials relaxed some other structures of this formula and put them higher, and DFT didn't calculate them, so one may still be lower."]}, "run_times": {"this_property": ["r²SCAN single point with electric field gradients, 2 runs (54 atoms): 65 s (72 k-points) and 68 s (132 k-points) on 16 vCPUs (AMD EPYC).", "r²SCAN single point (54 atoms, 126 k-points): 1.9 min on 16 vCPUs (AMD EPYC).", "Together these used 65 vCPU-minutes."]}}